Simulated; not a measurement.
{"formula": "Mg2InAl", "space_group": "Pmmm", "property": "electric field gradients and quadrupole couplings", "method": {"name": "r²SCAN", "program": "dft", "known_error": "In our tests on 74 crystals, 83 quadrupole couplings of various elements lay typically 10% from the measured ones, and within 25% four times in five, though small ones can be far off."}, "notes": ["The gradients are for atoms at rest. Vzz is the tensor's principal value of largest size. A coupling is the size of eQVzz/h, for the isotope's tabulated quadrupole moment Q (Stone, IAEA, INDC(NDS)-0833, 2021).", "Spin–orbit coupling is left out, which can move the gradients at and beside In. In our tests it moved some heavy elements' by next to nothing, and Bi's in Bi₂Se₃ by over half."], "caution": "Some of these results are doubtful; see the notes after them.", "structure": {"cell": {"a": 3.105, "b": 4.307, "c": 6.202}, "sites": [["Mg", "2q", 0, 0, 0.2607], ["In", "1f", 0.5, 0.5, 0], ["Al", "1h", 0.5, 0.5, 0.5]], "relaxed_in": "r²SCAN", "starting_structure": "a calculated one from the Alexandria database"}, "values": {"sites": {"Mg": {"Vzz_1e21_V_per_m2": 0.02}, "In": {"Vzz_1e21_V_per_m2": 3.1, "asymmetry": 0.69, "isotope": "115In", "quadrupole_coupling_size_MHz": 57.9, "highest_NQR_line_MHz": 9.26}, "Al": {"Vzz_1e21_V_per_m2": -0.82, "asymmetry": 0.75, "Vzz_axis": "along b", "isotope": "27Al", "quadrupole_coupling_size_MHz": 2.9, "highest_NQR_line_MHz": 0.8}}}, "ground_state": {"method": "r²SCAN", "program": "dft", "energy_above_hull_meV_per_atom": 49, "magnetic_order": "none"}, "notes_on_the_results": {"notes": ["By Löwdin's projections, Al's p orbital along the axis of Vzz holds 1.13 electrons, and the two across it 0.84 each on average. These counts move charge from anions to cations, so they compare only between sites with like neighbours, and to about 0.03 electron. In our tests such counts followed large changes of a gradient, but not always those of about 10%.", "At Mg and In, a coarser mesh of k-points may change the gradient by up to a quarter, or by 0.04 × 10²¹ V/m² where it is small.", "At Mg the asymmetry comes out as 0.95, and 25Mg's coupling and highest NQR line as 0.08 and 0.021 MHz. Only Vzz is given as a value, and it shows only that the gradient is near zero, since in a metal so small a one may be mostly the k-mesh's noise.", "Where the asymmetry is near 1, Vzz's sign and axis say little."]}, "run_times": {"this_property": ["r²SCAN single point with electric field gradients, 2 runs (4 atoms): 10 s (4,760 k-points) and 17 s (12,168 k-points) on 16 vCPUs (Intel Xeon).", "r²SCAN single point (4 atoms, 2,574 k-points): 38 s on 4 vCPUs (Intel Xeon).", "Together these used 9.7 vCPU-minutes."]}}